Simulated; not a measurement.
{"formula": "ZnSiN2", "space_group": "Pna2_1", "property": "an insulator's quasiparticle gap, as photoemission measures it", "method": {"name": "G₀W₀, starting from the crystal as relaxed in r²SCAN", "program": "dft", "settings": {"start": "PBE"}, "as_run": ["G₀W₀ from PBE, by the DFT code, on the structure that r²SCAN relaxed in the DFT code, with the screening's full dependence on frequency and without spin–orbit coupling or phonons. G₀W₀'s gap includes the effect of the self-energy's off-diagonal terms."], "by_quantity": ["band gap, least direct gap: G₀W₀ from PBE"], "in_general": "One step of many-body perturbation theory corrects a starting functional's band edges for screened exchange and correlation. Excitons, phonons and spin–orbit coupling, which usually lower absorption edges, are left out. Started from r²SCAN it averaged 0.1 eV above 24 simple solids' measured gaps, and started from HSE06 0.3, scattering by 0.2. Those tests extrapolated the basis, where this calculation takes the DFT code's correction for it, and their errors needn't hold where compact d or f levels form a band edge. None of these tests had the self-energy's off-diagonal terms. The DFT code calculates the quasiparticle levels. Our own scripts extrapolate them in k-points, apply the DFT code's correction for the incomplete basis and the effect of its off-diagonal terms, interpolate the corrections onto the crystal's denser bands, and for heavy atoms may estimate spin–orbit coupling from its effect in r²SCAN.", "caveats": ["One step of GW depends on its start. From PBE it usually leaves gaps too narrow, most with shallow filled d levels, or where it more than doubles PBE's gap."]}, "caution": "Some of these results are doubtful; see the notes after them.", "structure": {"cell": {"a": 5.235, "b": 6.254, "c": 5.022}, "sites": [["Zn", "4a", 0.0836, 0.1245, 0], ["Si", "4a", 0.0727, 0.6251, 0.001], ["N", "4a", 0.0555, 0.5988, 0.3469], ["N", "4a", 0.1077, 0.1519, 0.4055]], "relaxed_in": "r²SCAN", "starting_structure": "a calculated one from the Materials Project"}, "values": {"band_gap_by_G₀W₀_from_PBE_in_eV": 5.1, "least_direct_gap_by_G₀W₀_from_PBE_in_eV": 5.44, "excess_of_the_least_direct_gap_over_the_band_gap_by_G₀W₀_from_PBE_in_eV": 0.34}, "notes_on_the_results": {"notes": ["G₀W₀ from PBE, by the DFT code, on the structure that r²SCAN relaxed in the DFT code, with the screening's full dependence on frequency and without spin–orbit coupling or phonons. G₀W₀'s gap includes the effect of the self-energy's off-diagonal terms.", "Band gap by G₀W₀: 5.10 eV, indirect, from the zone-boundary point k = (0, 0.5, 0.5) to Γ. The least direct gap is 5.44 eV, at Γ. Here k is in the reciprocal axes of the conventional cell.", "In PBE, G₀W₀'s two edge states lie 3.40 eV apart. With bare exact exchange in place of PBE's exchange and correlation they would lie 12.5 eV apart, so screening and the bands' mixing together take back 7.4 eV. The quasiparticles' weights Z are 0.78 at the top and 0.82 at the bottom.", "Convergence: 32 k-points, with the screening and the empty bands cut off at 100 eV, give an unconverged 4.92 eV between the two states that form the edges once the basis is corrected, but before the bands mix. Extrapolating the mesh, from 16 and 32 points, changes that by −0.01 eV. The DFT code's own correction for the incomplete basis, taken from two further runs on that finer mesh, one without it and one with it and with the program's own choice of bands and screening cutoff, changes it by +0.24 eV. The self-energy's off-diagonal terms, which let the bands mix, are from one more run on that mesh, and change the gap by −0.05 eV. The numerical error is about ±0.25 eV, mostly from the basis. That error's share from the basis isn't measured for this crystal, but is taken as 40% of the correction, and at least 0.25 eV. That of the mixing isn't estimated, and is left out.", "Where PBE mixes Zn's filled 3d levels into the valence top, the off-diagonal terms can undo part of that and raise the top, though no second code has checked by how much. The weights Z, the gaps between the same states and any remark on the bands' order are for the states before they mix. The compact d levels of Zn converge very slowly with the basis in GW, so where they form a band edge, the gap rests on the DFT code's correction for that basis, and may be off by a few tenths of an eV. But its accuracy isn't established for Zn, where the error may be larger. Spin–orbit coupling changes r²SCAN's gap by under 0.02 eV.", "The self-energy's off-diagonal terms, which G₀W₀ usually leaves out, are included here."], "on_the_method": {"caveats": ["Where PBE mixes Zn's filled 3d levels into the valence top, the off-diagonal terms can undo part of that and raise the top, though no second code has checked by how much. The weights Z, the gaps between the same states and any remark on the bands' order are for the states before they mix. The compact d levels of Zn converge very slowly with the basis in GW, so where they form a band edge, the gap rests on the DFT code's correction for that basis, and may be off by a few tenths of an eV. But its accuracy isn't established for Zn, where the error may be larger.", "The self-energy's off-diagonal terms, which G₀W₀ usually leaves out, are included here.", "The numerical error is about ±0.25 eV, mostly from the basis. That error's share from the basis isn't measured for this crystal, but is taken as 40% of the correction, and at least 0.25 eV. That of the mixing isn't estimated, and is left out."], "uncertainty_of_the_calculation": {"band gap": "0.25 eV"}}}, "run_times": {"this_calculation": ["G₀W₀@PBE quasiparticle energies with their ground state, 2 runs (16 atoms, 425 bands, 100 eV screening cutoff): 87 s (16 k-points) and 4.8 min (32 k-points) on 4 vCPUs (AMD EPYC).", "G₀W₀@PBE quasiparticle energies without the basis correction, with their ground state (16 atoms, 32 k-points, 425 bands, 100 eV screening cutoff): 64 s on 4 vCPUs (Intel Xeon).", "G₀W₀@PBE quasiparticle energies with the basis correction, with their ground state (16 atoms, 32 k-points, 281 bands, 101 eV screening cutoff): 71 s on 4 vCPUs (Intel Xeon).", "G₀W₀@PBE quasiparticle energies with the basis correction and off-diagonal terms, with their ground state (16 atoms, 32 k-points, 281 bands, 101 eV screening cutoff): 4.2 min on 4 vCPUs (Intel Xeon).", "r²SCAN single point with band energies (16 atoms, 72 k-points, bands at 7 k-points): 11 s on 4 vCPUs (AMD EPYC).", "r²SCAN+SOC single point with band energies (16 atoms, 72 k-points, with a search for the band edges over many further k-points): 17 s on 16 vCPUs (AMD EPYC).", "Together these used 56 vCPU-minutes."]}}